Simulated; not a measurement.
{"formula": "Mg3BiN", "space_group": "Pm-3m", "property": "point defect", "of": {"defect": "Bi vacancy"}, "method": {"name": "HSE06 supercell at one k-point, with the atoms held where r²SCAN left them after a search in PBEsol, and corrected for its size", "program": "VASP 6.6.1, with our DFT code for the band gap and the permittivities, and pydefect 0.10.1 for the correction", "known_error": "Seven anion vacancies' levels were 0.5 eV from measured ones on average."}, "notes": ["A shallow level's depth isn't the hybrid's own, since the model takes its mass and permittivity from the study in r²SCAN.", "The remaining notes are on the crystal's structure and ground state.", "Without spin–orbit coupling, the gap in r²SCAN of a compound of Pb, Bi or Po can be far wider than the real one, as it is in PbTe and Bi₂Te₃.", "With spin–orbit coupling a gap in r²SCAN is usually too narrow, so it needn't be nearer the real one than the gap without."], "caution": "Some of these results are doubtful; see the notes after them.", "values": {"host_band_gap_eV": 1.26, "stable_charges": [3, 2, 1, 0], "transition_levels": [{"charges": "+3/+2", "above_valence_band_eV": 0.01, "below_conduction_band_eV": 1.26}, {"charges": "+2/+1", "above_valence_band_eV": 0.37, "below_conduction_band_eV": 0.89}, {"charges": "+1/0", "above_valence_band_eV": 1.26, "below_conduction_band_eV": 0.0, "kind": "shallow donor"}]}, "structure": {"cell": {"a": 4.396}, "sites": [["Mg", "3c", 0, 0.5, 0.5], ["Bi", "1a", 0, 0, 0], ["N", "1b", 0.5, 0.5, 0.5]], "relaxed_in": "r²SCAN", "starting_structure": "a calculated one from the Open Quantum Materials Database"}, "ground_state": {"method": "r²SCAN", "program": "our DFT code", "energy_above_hull_meV_per_atom": 0, "magnetic_order": "none"}, "notes_on_the_results": {"notes": ["Charges from +3 to −3 were calculated, in a supercell of 50 atoms whose images lie 9.8 Å apart. There, at one mean-value k-point, away from Γ, VASP relaxed 16 defect structures with PBEsol, and then, with r²SCAN, the best at each charge that the defect held. A relaxation stops, often at its first step in the second functional, once it is predicted to gain under 4 meV more in the first or 8 meV in the second, and that gain is counted. One that runs out of steps may have up to 50 meV left. The size correction (after Kumagai and Oba) uses a static permittivity of 27.", "VASP then ran HSE06 on four of the defect's structures and on the perfect cell, with the atoms held. Those are the states that were stable in r²SCAN or might become so, and the hybrid hasn't tested any other charge. The valence-band top is the perfect cell's highest level, moved by r²SCAN's step from its k-point to the true top, and the gap of 1.3 eV is HSE06's by our DFT code. These values leave out spin–orbit coupling, which narrows the ground state's gap by 0.41 eV.", "As the Fermi level rises through the gap, the defect's charge goes from +3 to +2, then +1, then 0. (+3/+2) lies 0.01 eV above the valence-band top and 1.26 eV below the conduction-band bottom. (+2/+1) lies 0.37 eV above the valence-band top and 0.89 eV below the conduction-band bottom. (+1/0) is shallow: no deeper state of its electron was found, and a hydrogen-like model with a calculated band mass of 0.23 free-electron masses binds it by under 0.01 eV. No negative state was found to be stable in the gap.", "Counting from the valence-band top, the study from r²SCAN's energies, in the same gap, has (+3/+2) at 0.03 eV; (+2/+1) at 0.43 eV; (+1/0) shallow, under 0.01 eV from the conduction-band bottom by a hydrogen-like model.", "At a charge of +3, its 12 nearest Mg (at first 3.11 Å away) move about 0.1 Å outwards. At a charge of +2, with one unpaired electron, its 12 nearest Mg (at first 3.11 Å away) move about 0.05 Å outwards. At a charge of +1, its 12 nearest Mg (at first 3.11 Å away) move by under 0.05 Å on average.", "That near the valence-band top, and at so high a charge, (+3/+2) may not lie in the gap at all, given the error of the correction for the cell's size."]}, "run_times": {"this_property": ["Our DFT code, r²SCAN single point (5 atoms, 108 k-points): 5 s on 4 vCPUs (AMD EPYC).", "Our DFT code, HSE06 single point with band energies (5 atoms, 256 k-points, bands at 3 k-points): 24 s on 16 vCPUs (Intel Xeon).", "Our DFT code, r²SCAN single point with band energies (5 atoms, 256 k-points, bands at 4 k-points): 8 s on 4 vCPUs (Intel Xeon).", "Our DFT code, r²SCAN DFPT Γ-point phonons, permittivity and Born charges with their ground state (5 atoms, 256 k-points, 2,048-point k-mesh for the density and further k-points of its own for the field's response): 2.0 min on 4 vCPUs (Intel Xeon).", "pydefect, finite-size charge corrections, 25 runs: 2 to 3 s each on 4 vCPUs, summing to 54 s.", "Its runs, timed or not, include those on the perfect crystal, and the semilocal search for the defect's structures."]}}